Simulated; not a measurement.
{"series": "Wet etching by Br₂, as an oxidant, with 3 further water molecules: M(OH)₂(H₂O)–PH₂", "what_changes": "the element M", "about": "These values are gathered from the members' own records, and the series may have further members that aren't given here. A pair of members is compared in the methods that have both. The methods disagree on it if two put it in opposite orders, each by more than any stated margin, and it's otherwise too close to tell if one is within that margin. Signs are counted likewise. A percentage is null where the mean size is within the margin. Agreement between methods doesn't show that they're right.", "quantities": [{"quantity": "the free-energy barrier at 25 °C, in kJ/mol, as the largest rise from the separate reactants, their complex or an intermediate", "methods_and_checks": ["Each cluster is a free molecule, whose name gives the bond that breaks after a dash, or as atoms 1 and 2 of its SMILES, and one step's rate isn't a film's etch rate. The functionals' values are def2-TZVPD single points by PySCF 2.15.1, in SMD water unless another continuum is named, on B3LYP-D4's structures, which a learned potential proposed, and with B3LYP-D4's vibrations. Any CCSD(T) is Psi4 1.11's DLPNO, with MP2's correction to the basis limit and ωB97M-V's solvation. The separate reactants are the cluster alone, and the etchant with its waters, each at 1 mol/L but for water, which is pure. Every method's barrier is along the path whose top is the lowest found by ωB97M-V, though it may start from a minimum beside that path, and every method's highest free energy is on that same path, which needn't be the lowest by the other methods. These calculations missed their check against measurements. ωB97M-V's barriers are 13 kJ/mol (17%) off on average for molecules in water, and order 49 of 53 clearly different pairs rightly, but its differences are about as far off as the measured ones are large. Against films' etch rates it's 27 kJ/mol (30%) off for Si, Ge and their compounds, and 44 (54%) too low for metals' oxides. It orders only 24 of 35 clear pairs of films rightly, and wrongly makes nitride faster than silica in dilute HF, and Ge slower than Si in H₂O₂.", "A metal starts with at most four neighbours here, fewer than it has in many solids, and so may react far more easily than its film. Its levels include its uptake of water, which is taken to be fast, so they aren't like for like with a nonmetal's. It can take up only the case's own few waters, which it shares with any second metal, so it may still have too few.", "The products' complex is the lowest oxidised form that was found, which may lie further steps beyond the last saddle."], "members": [{"member": "Al(OH)₂(H₂O)–PH₂", "note": "Oxidation in several steps. Its record lists a doubt.", "ωB97M-V": 4.3, "PBE0-D3(BJ)": 0.0, "r²SCAN-D4": 0.0, "LC-ωPBE-D3(BJ)": 1.7, "ωB97M-V in C-PCM": 0.6}, {"member": "Ga(OH)₂(H₂O)–PH₂", "note": "Oxidation in several steps. Its record lists a doubt.", "ωB97M-V": 10.1, "PBE0-D3(BJ)": 7.6, "r²SCAN-D4": 7.9, "LC-ωPBE-D3(BJ)": 9.6, "ωB97M-V in C-PCM": 8.1}, {"member": "In(OH)₂(H₂O)–PH₂", "note": "Oxidation in several steps. Its record lists a doubt.", "ωB97M-V": 10.2, "PBE0-D3(BJ)": 13.9, "r²SCAN-D4": 16.2, "LC-ωPBE-D3(BJ)": 10.6, "ωB97M-V in C-PCM": 13.4}], "agreement": {"margin": 4.0, "all methods": {"on_each_member's_sign": {"agree": 2, "disagree": 0, "too_close_to_tell": 1}, "on_each_pair's_order": {"agree": 2, "disagree": 0, "too_close_to_tell": 1}}, "PBE0-D3(BJ) against ωB97M-V": {"on_each_member's_sign": {"agree": 2, "disagree": 0, "too_close_to_tell": 1}, "on_each_pair's_order": {"agree": 2, "disagree": 0, "too_close_to_tell": 1}, "mean_difference": -1.03, "mean_absolute_difference_as_percent_of_the_mean_size": 42.7, "mean_absolute_difference_in_changes_between_members_as_percent_of_their_mean_size": null}, "r²SCAN-D4 against ωB97M-V": {"on_each_member's_sign": {"agree": 2, "disagree": 0, "too_close_to_tell": 1}, "on_each_pair's_order": {"agree": 2, "disagree": 0, "too_close_to_tell": 1}, "mean_difference": -0.167, "mean_absolute_difference_as_percent_of_the_mean_size": 50.8, "mean_absolute_difference_in_changes_between_members_as_percent_of_their_mean_size": null}, "LC-ωPBE-D3(BJ) against ωB97M-V": {"on_each_member's_sign": {"agree": 2, "disagree": 0, "too_close_to_tell": 1}, "on_each_pair's_order": {"agree": 2, "disagree": 0, "too_close_to_tell": 1}, "mean_difference": -0.9, "mean_absolute_difference_as_percent_of_the_mean_size": 14.2, "mean_absolute_difference_in_changes_between_members_as_percent_of_their_mean_size": null}, "ωB97M-V in C-PCM against ωB97M-V": {"on_each_member's_sign": {"agree": 2, "disagree": 0, "too_close_to_tell": 1}, "on_each_pair's_order": {"agree": 2, "disagree": 0, "too_close_to_tell": 1}, "mean_difference": -0.833, "mean_absolute_difference_as_percent_of_the_mean_size": 36.2, "mean_absolute_difference_in_changes_between_members_as_percent_of_their_mean_size": null}}}, {"quantity": "the path's highest free energy above the separate reactants at 25 °C, in kJ/mol", "methods_and_checks": ["Each cluster is a free molecule, whose name gives the bond that breaks after a dash, or as atoms 1 and 2 of its SMILES, and one step's rate isn't a film's etch rate. The functionals' values are def2-TZVPD single points by PySCF 2.15.1, in SMD water unless another continuum is named, on B3LYP-D4's structures, which a learned potential proposed, and with B3LYP-D4's vibrations. Any CCSD(T) is Psi4 1.11's DLPNO, with MP2's correction to the basis limit and ωB97M-V's solvation. The separate reactants are the cluster alone, and the etchant with its waters, each at 1 mol/L but for water, which is pure. Every method's barrier is along the path whose top is the lowest found by ωB97M-V, though it may start from a minimum beside that path, and every method's highest free energy is on that same path, which needn't be the lowest by the other methods. These calculations missed their check against measurements. ωB97M-V's barriers are 13 kJ/mol (17%) off on average for molecules in water, and order 49 of 53 clearly different pairs rightly, but its differences are about as far off as the measured ones are large. Against films' etch rates it's 27 kJ/mol (30%) off for Si, Ge and their compounds, and 44 (54%) too low for metals' oxides. It orders only 24 of 35 clear pairs of films rightly, and wrongly makes nitride faster than silica in dilute HF, and Ge slower than Si in H₂O₂.", "A metal starts with at most four neighbours here, fewer than it has in many solids, and so may react far more easily than its film. Its levels include its uptake of water, which is taken to be fast, so they aren't like for like with a nonmetal's. It can take up only the case's own few waters, which it shares with any second metal, so it may still have too few.", "The products' complex is the lowest oxidised form that was found, which may lie further steps beyond the last saddle."], "members": [{"member": "Al(OH)₂(H₂O)–PH₂", "ωB97M-V": 4.3, "PBE0-D3(BJ)": -3.2, "r²SCAN-D4": -3.5, "LC-ωPBE-D3(BJ)": 1.7, "ωB97M-V in C-PCM": -5.2}, {"member": "Ga(OH)₂(H₂O)–PH₂", "ωB97M-V": 10.1, "PBE0-D3(BJ)": 1.1, "r²SCAN-D4": -0.1, "LC-ωPBE-D3(BJ)": 7.9, "ωB97M-V in C-PCM": -0.5}, {"member": "In(OH)₂(H₂O)–PH₂", "ωB97M-V": 10.2, "PBE0-D3(BJ)": 10.7, "r²SCAN-D4": 9.0, "LC-ωPBE-D3(BJ)": 7.3, "ωB97M-V in C-PCM": -4.2}], "agreement": {"margin": 4.0, "all methods": {"on_each_member's_sign": {"agree": 0, "disagree": 2, "too_close_to_tell": 1}, "on_each_pair's_order": {"agree": 0, "disagree": 0, "too_close_to_tell": 3}}, "PBE0-D3(BJ) against ωB97M-V": {"on_each_member's_sign": {"agree": 1, "disagree": 0, "too_close_to_tell": 2}, "on_each_pair's_order": {"agree": 2, "disagree": 0, "too_close_to_tell": 1}, "mean_difference": -5.33, "mean_absolute_difference_as_percent_of_the_mean_size": 69.1, "mean_absolute_difference_in_changes_between_members_as_percent_of_their_mean_size": null}, "r²SCAN-D4 against ωB97M-V": {"on_each_member's_sign": {"agree": 1, "disagree": 0, "too_close_to_tell": 2}, "on_each_pair's_order": {"agree": 1, "disagree": 0, "too_close_to_tell": 2}, "mean_difference": -6.4, "mean_absolute_difference_as_percent_of_the_mean_size": 78.0, "mean_absolute_difference_in_changes_between_members_as_percent_of_their_mean_size": null}, "LC-ωPBE-D3(BJ) against ωB97M-V": {"on_each_member's_sign": {"agree": 2, "disagree": 0, "too_close_to_tell": 1}, "on_each_pair's_order": {"agree": 2, "disagree": 0, "too_close_to_tell": 1}, "mean_difference": -2.57, "mean_absolute_difference_as_percent_of_the_mean_size": 31.3, "mean_absolute_difference_in_changes_between_members_as_percent_of_their_mean_size": null}, "ωB97M-V in C-PCM against ωB97M-V": {"on_each_member's_sign": {"agree": 0, "disagree": 2, "too_close_to_tell": 1}, "on_each_pair's_order": {"agree": 1, "disagree": 0, "too_close_to_tell": 2}, "mean_difference": -11.5, "mean_absolute_difference_as_percent_of_the_mean_size": 140.2, "mean_absolute_difference_in_changes_between_members_as_percent_of_their_mean_size": null}}}, {"quantity": "the free energy of the whole reaction with the neutral reagent, between separate molecules with no explicit water at 25 °C, in kJ/mol", "methods_and_checks": ["Each cluster is a free molecule, whose name gives the bond that breaks after a dash, or as atoms 1 and 2 of its SMILES, and one step's rate isn't a film's etch rate. The functionals' values are def2-TZVPD single points by PySCF 2.15.1, in SMD water unless another continuum is named, on B3LYP-D4's structures, which a learned potential proposed, and with B3LYP-D4's vibrations. Any CCSD(T) is Psi4 1.11's DLPNO, with MP2's correction to the basis limit and ωB97M-V's solvation. The separate reactants are the cluster alone, and the etchant with its waters, each at 1 mol/L but for water, which is pure.", "Against eight measured equilibria, ωB97M-V's net reactions are 28 kJ/mol (109%) too favourable for the four in which HF replaces a borate's OH, and 6 (47%) off on average for the rest."], "members": [{"member": "Al(OH)₂(H₂O)–PH₂", "ωB97M-V": -247.2, "PBE0-D3(BJ)": -237.1, "r²SCAN-D4": -243.1, "LC-ωPBE-D3(BJ)": -243.6, "CCSD(T)": -242.5, "ωB97M-V in C-PCM": -245.5}, {"member": "Ga(OH)₂(H₂O)–PH₂", "ωB97M-V": -206.9, "PBE0-D3(BJ)": -201.0, "r²SCAN-D4": -204.6, "LC-ωPBE-D3(BJ)": -206.8, "CCSD(T)": -200.7, "ωB97M-V in C-PCM": -205.3}, {"member": "In(OH)₂(H₂O)–PH₂", "ωB97M-V": -196.0, "PBE0-D3(BJ)": -189.8, "r²SCAN-D4": -193.4, "LC-ωPBE-D3(BJ)": -198.9, "CCSD(T)": -193.0, "ωB97M-V in C-PCM": -193.5}], "agreement": {"margin": 4.0, "all methods": {"on_each_member's_sign": {"agree": 3, "disagree": 0}, "on_each_pair's_order": {"agree": 3, "disagree": 0}}, "PBE0-D3(BJ) against ωB97M-V": {"on_each_member's_sign": {"agree": 3, "disagree": 0}, "on_each_pair's_order": {"agree": 3, "disagree": 0}, "mean_difference": 7.4, "mean_absolute_difference_as_percent_of_the_mean_size": 3.4, "mean_absolute_difference_in_changes_between_members_as_percent_of_their_mean_size": 8.2}, "r²SCAN-D4 against ωB97M-V": {"on_each_member's_sign": {"agree": 3, "disagree": 0}, "on_each_pair's_order": {"agree": 3, "disagree": 0}, "mean_difference": 3.0, "mean_absolute_difference_as_percent_of_the_mean_size": 1.4, "mean_absolute_difference_in_changes_between_members_as_percent_of_their_mean_size": 3.5}, "LC-ωPBE-D3(BJ) against ωB97M-V": {"on_each_member's_sign": {"agree": 3, "disagree": 0}, "on_each_pair's_order": {"agree": 3, "disagree": 0}, "mean_difference": 0.267, "mean_absolute_difference_as_percent_of_the_mean_size": 1.0, "mean_absolute_difference_in_changes_between_members_as_percent_of_their_mean_size": 12.7}, "CCSD(T) against ωB97M-V": {"on_each_member's_sign": {"agree": 3, "disagree": 0}, "on_each_pair's_order": {"agree": 3, "disagree": 0}, "mean_difference": 4.63, "mean_absolute_difference_as_percent_of_the_mean_size": 2.1, "mean_absolute_difference_in_changes_between_members_as_percent_of_their_mean_size": 6.3}, "ωB97M-V in C-PCM against ωB97M-V": {"on_each_member's_sign": {"agree": 3, "disagree": 0}, "on_each_pair's_order": {"agree": 3, "disagree": 0}, "mean_difference": 1.93, "mean_absolute_difference_as_percent_of_the_mean_size": 0.9, "mean_absolute_difference_in_changes_between_members_as_percent_of_their_mean_size": 1.8}}}]}